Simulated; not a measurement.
{"title": "The residual resistivity of NiSi (MnP type) with Sn on sites of Si, 6.2 for each 100 of all its sites, which is 12% of its Si sites", "composition, at.%": {"Ni": 50.0, "Si": 43.8, "Sn": 6.2}, "the perfect crystal": "NiSi (MnP type), Pnma (62)", "series": ["The residual resistivity of NiSi (MnP type) with Sn on sites of Si", "The residual resistivity of NiSi (MnP type) with defects, about 6 for each 100 of all the crystal's sites", "The residual resistivity of silicides with Sn on sites of Si, about 6 for each 100 of all the crystal's sites"], "method": "The Kubo–Greenwood formula, summed by our own script on the levels and velocities of plane-wave PAW DFT in VASP 6.6.1, in r²SCAN, PBEsol and LDA, all on structures that PBEsol relaxed at 400 eV on 2×2×2 k-points. Each method has one self-consistent run on each cell, on 8 other inequivalent k-points, at 400 eV, with a Gaussian smearing of 0.1 eV and the PBE PAW datasets Si, Ni and Sn. These cells have no spin, since PBEsol, begun with parallel moments, had kept none over 0.15 μB by the end of its relaxation, though its iterations can lose weak ones. A periodic cell conducts perfectly by itself, so each one's conductivity, as a mean over directions, was summed with an added scattering rate η of 0.1 to 0.5 eV (a Lorentzian's half width), and fitted to 1/(ρ + aη) + cη. The result is the cells' mean ρ, and the extrapolation is our own. The atoms are at rest, so it leaves out phonons, as well as grain boundaries, surfaces, spin–orbit coupling and localisation beyond the cell.", "structures found by": "Three supercells of different shapes each had 96 Ni and 96 Si sites. In each, 12 random Si atoms were replaced by Sn. Each cell was shaken and relaxed on the learned potential PET-MAD, and PBEsol then relaxed its atoms and its cell. The disorder is frozen in, and wasn't annealed. We didn't calculate whether the crystal would hold so much, or would hold it in this form, so a real film may instead have other defects, clusters or a second phase.", "our tests": "We compared about 680 of our results with about 3 defects for each 100 sites, in PBEsol, with the dilute limit by another method and program, which they needn't match exactly. In hosts with ample carriers, about 530 defects with no spin gave a median of 0.99 times that limit, with four fifths between 0.78 and 1.22 times, and all between 0.3 and 2.5. Another 70 weak scatterers, whose limit is under 5 µΩ·cm, gave 0.8 to 2.3 times, and 34 that were run with spin 0.2 to 1.9. In semimetals and other hosts with few carriers, 46 gave 0.1 to 3.3 times. That leaves out the cases that we call unresolved and ten whose guests lay in another place, and no larger amount was compared. The functionals share these errors, so their spread is no bound on them.", "lab check": "This method narrowly passed its lab check on crystals. r²SCAN (or PBEsol, for three with moments) was off by a factor of 1.32 on average, where our limit for passing is 1.35, against the measured residual resistivities of 21 crystals with 2 to 26% of vacancies or solutes. It gave 0.6 to 1.3 times the measured value, but 3.5 times for one nitride whose perfect crystal is unstable. It put in the right order all ten pairs that differ only in amount, and whose measured values differ by over 20%. None had interstitials or exchanged atoms, and none was of NiAl, TiN, Ru, Mo, Rh or Ir.", "doubts": ["Some of these results are doubtful; see the notes after them."], "results": {"r²SCAN": {"the residual resistivity, in µΩ·cm": 14.6, "the same from each cell alone, µΩ·cm": [16.7, 13.3, 13.8], "the same from η of 0.2 to 0.6 eV, µΩ·cm": 18.5, "the same for the perfect crystal, which should give zero, µΩ·cm": 0.9, "states at the Fermi level, per eV and atom": 0.26, "the perfect crystal's states there": 0.26}, "PBEsol": {"the residual resistivity, in µΩ·cm": 14.5, "the same from each cell alone, µΩ·cm": [15.9, 13.6, 14.1], "the same from η of 0.2 to 0.6 eV, µΩ·cm": 18.5, "the same for the perfect crystal, which should give zero, µΩ·cm": 1.0, "states at the Fermi level, per eV and atom": 0.28, "the perfect crystal's states there": 0.27}, "LDA": {"the residual resistivity, in µΩ·cm": 14.4, "the same from each cell alone, µΩ·cm": [15.6, 13.6, 14.0], "the same from η of 0.2 to 0.6 eV, µΩ·cm": 18.4, "the same for the perfect crystal, which should give zero, µΩ·cm": 0.9, "states at the Fermi level, per eV and atom": 0.27, "the perfect crystal's states there": 0.27}}, "the methods' range, as % of their mean": 1, "the resistivity over the number of defects for each 100 of all the sites, µΩ·cm": {"r²SCAN": 2.3, "PBEsol": 2.3, "LDA": 2.3}, "each element's rough share of the states at the Fermi level within the atoms' spheres, in r²SCAN, %": {"Ni": 79, "Si": 17, "Sn": 5}, "the relaxed cells, in PBEsol": {"density, g/cm³": 6.58, "the perfect crystal's density, g/cm³": 6.09, "swelling over the perfect crystal with as many sites, % by volume (unsure by 0.5 points or more)": 4.7, "the largest principal strain of any cell against the perfect crystal, at equal volumes, % (unsure by up to 2 points)": 1.1, "rms move of the atoms from their sites, Å": 0.13, "shortest and typical distance from an atom of the first element to the nearest of the second, Å": {"Sn–Sn": [2.9, 3.21], "Sn–Si": [2.71, 2.83], "Sn–Ni": [2.39, 2.45], "Si–Si": [2.54, 2.67], "Si–Ni": [2.2, 2.28], "Ni–Ni": [2.48, 2.59]}}, "the first cell": {"vectors, Å": [[0.001, 6.656, -11.334], [-10.551, -6.644, -5.659], [-10.546, 6.637, 5.657]], "atoms, Å": [["Si", -14.85, 0.83, -5.19], ["Si", -14.14, 2.44, -2.43], ["Si", -11.46, 2.46, -0.47], ["Si", -12.2, 0.83, -3.32], ["Si", -14.79, 0.9, 0.41], ["Si", -11.56, 9.2, -6.1], ["Si", -12.15, 7.52, -8.92], ["Si", -14.09, 5.85, -8.02], ["Si", -11.46, 5.73, -6.13], ["Si", -12.19, 4.14, -9.0], ["Si", -14.8, 4.15, -5.23], ["Si", -14.15, 5.78, -2.31], ["Si", -12.21, 4.08, -3.27], ["Si", -14.95, 4.05, 0.42], ["Si", -3.73, -0.88, -2.35], ["Si", -12.18, 4.14, 2.4], ["Si", -14.84, 7.44, -5.18], ["Si", -3.7, 2.59, -8.07], ["Si", -11.54, 9.22, -0.39], ["Si", -9.54, -2.44, -5.2], ["Si", -8.86, -0.81, -2.4], ["Si", -6.25, 5.89, -11.72], ["Si", -6.94, -2.44, -3.33], ["Si", -9.58, 0.79, -10.89], ["Si", -8.87, 2.47, -8.06], ["Si", -6.24, 2.48, -6.15], ["Si", -6.93, 0.82, -8.98], ["Si", -9.6, 0.79, -5.25], ["Si", -8.87, 2.39, -2.41], ["Si", -6.24, 2.51, -0.43], ["Si", -6.96, 0.83, -3.29], ["Si", -9.59, 0.81, 0.46], ["Si", -8.83, 9.09, -8.04], ["Si", -6.96, 7.44, -8.91], ["Si", -9.58, 4.17, -10.86], ["Si", -8.93, 5.76, -8.06], ["Si", -6.29, 5.86, -6.13], ["Si", -6.99, 4.15, -8.98], ["Si", -9.55, 4.08, -5.26], ["Si", -8.94, 5.85, -2.29], ["Si", -6.25, 5.79, -0.42], ["Si", -9.57, 4.03, 0.43], ["Si", -8.84, 5.77, 3.27], ["Si", -16.81, 5.9, -11.79], ["Si", -6.94, 4.16, 2.35], ["Si", -9.74, 7.47, -5.19], ["Si", -8.85, 9.19, -2.31], ["Si", -16.78, 2.55, -6.12], ["Si", -7.0, 7.45, -3.18], ["Si", -9.53, 7.54, 0.57], ["Si", -19.38, 2.65, -2.37], ["Si", -16.78, 2.47, -0.53], ["Si", -9.49, 10.79, -5.22], ["Si", -19.45, 5.83, -8.04], ["Si", -16.71, 5.71, -6.03], ["Si", -4.33, 0.8, -5.22], ["Si", -3.68, 2.56, -2.35], ["Si", -4.43, 0.83, 0.54], ["Si", -14.16, 2.51, -13.67], ["Si", -11.48, 2.49, -11.83], ["Si", -12.22, 0.81, -14.63], ["Si", -4.41, 4.2, -10.87], ["Si", -3.58, 5.77, -8.05], ["Si", -11.55, -0.87, -11.76], ["Si", -1.71, 4.2, -8.94], ["Si", -4.4, 4.21, -5.21], ["Si", -14.18, -0.76, -8.07], ["Si", -11.5, -0.81, -6.09], ["Si", -12.23, -2.43, -8.92], ["Si", -14.84, -2.52, -5.17], ["Si", -14.05, -0.82, -2.4], ["Si", -11.51, 5.87, -11.76], ["Si", -12.23, -2.5, -3.34], ["Si", -14.76, 0.79, -10.97], ["Si", -14.07, 2.43, -8.01], ["Si", -11.49, 2.45, -6.16], ["Si", -12.21, 0.77, -8.92], ["Si", -9.53, -5.74, -5.16], ["Si", -6.27, 2.48, -11.8], ["Si", -17.53, 7.45, -8.95], ["Si", -9.63, -2.39, -10.91], ["Si", -8.81, -0.79, -8.08], ["Si", -6.21, -0.81, -6.15], ["Si", -17.46, 4.18, -3.28], ["Ni", -15.67, 0.78, -1.73], ["Ni", -13.18, 2.47, -4.63], ["Ni", -10.58, 2.46, -3.95], ["Ni", -13.1, 0.86, -1.1], ["Ni", -15.87, 7.34, -7.34], ["Ni", -13.15, 2.51, 1.02], ["Ni", -10.56, 2.46, 1.76], ["Ni", -13.05, 7.36, -6.62], ["Ni", -15.62, 4.14, -7.36], ["Ni", -13.12, 5.97, -10.2], ["Ni", -10.6, 5.82, -9.57], ["Ni", -13.09, 4.13, -6.78], ["Ni", -15.77, 4.14, -1.77], ["Ni", -13.22, 5.65, -4.62], ["Ni", -10.53, 5.63, -3.94], ["Ni", -13.22, 3.99, -1.11], ["Ni", -5.37, 4.25, -13.04], ["Ni", -13.43, 5.59, 1.1], ["Ni", -10.47, 5.67, 1.77], ["Ni", -13.22, 10.88, -6.69], ["Ni", -5.24, 0.84, -7.45], ["Ni", -13.34, 9.29, -4.66], ["Ni", -10.53, 9.32, -3.91], ["Ni", -13.27, 7.65, -1.06], ["Ni", -10.58, 4.3, -13.07], ["Ni", -7.93, -0.79, -4.62], ["Ni", -5.36, -0.83, -3.93], ["Ni", -7.84, 4.32, -12.32], ["Ni", -10.48, 0.79, -7.44], ["Ni", -7.95, 2.47, -10.27], ["Ni", -5.36, 2.5, -9.59], ["Ni", -7.85, 0.83, -6.77], ["Ni", -10.51, 0.8, -1.78], ["Ni", -8.0, 2.34, -4.68], ["Ni", -5.27, 2.39, -3.96], ["Ni", -7.87, 0.82, -1.06], ["Ni", -10.52, 7.51, -7.38], ["Ni", -7.93, 2.44, 1.1], ["Ni", -5.33, 2.51, 1.81], ["Ni", -8.03, 7.35, -6.77], ["Ni", -10.51, 4.09, -7.46], ["Ni", -7.99, 5.85, -10.24], ["Ni", -5.36, 5.8, -9.54], ["Ni", -7.88, 4.14, -6.76], ["Ni", -10.42, 4.0, -1.84], ["Ni", -8.05, 6.01, -4.63], ["Ni", -5.27, 6.02, -3.95], ["Ni", -7.89, 4.09, -1.04], ["Ni", -10.42, 10.65, -7.48], ["Ni", -8.02, 5.68, 0.98], ["Ni", -15.75, -0.91, -3.93], ["Ni", -7.9, 10.89, -6.78], ["Ni", -10.38, 7.68, -1.64], ["Ni", -8.11, 8.91, -4.53], ["Ni", -15.75, 2.19, -9.49], ["Ni", -7.87, 7.49, -1.01], ["Ni", -20.74, 0.88, -1.9], ["Ni", -18.54, 2.7, -4.66], ["Ni", -15.77, 2.6, -3.95], ["Ni", -18.41, 0.87, -1.05], ["Ni", -10.53, 10.8, -1.77], ["Ni", -18.55, 5.92, -10.33], ["Ni", -15.8, 6.08, -9.54], ["Ni", -18.44, 4.24, -6.69], ["Ni", -5.31, 0.85, -1.74], ["Ni", -2.77, 2.69, -4.61], ["Ni", -10.52, -3.98, -9.56], ["Ni", -2.9, 0.81, -1.07], ["Ni", -5.13, 7.34, -7.52], ["Ni", -13.33, -4.21, -4.5], ["Ni", -10.65, -4.11, -3.93], ["Ni", -13.1, 0.82, -12.43], ["Ni", -5.3, 4.2, -7.42], ["Ni", -2.79, 5.84, -10.2], ["Ni", -10.55, -0.85, -15.19], ["Ni", -2.65, 4.15, -6.73], ["Ni", -5.19, 4.18, -1.66], ["Ni", -13.24, -0.86, -10.26], ["Ni", -10.59, -0.79, -9.56], ["Ni", -13.24, -2.33, -6.76], ["Ni", -15.75, 4.32, -13.18], ["Ni", -13.21, -0.82, -4.6], ["Ni", -10.59, -0.83, -3.9], ["Ni", -13.04, 4.16, -12.51], ["Ni", -15.8, 0.82, -7.35], ["Ni", -13.1, 2.37, -10.23], ["Ni", -10.57, 2.46, -9.6], ["Ni", -13.14, 0.8, -6.72], ["Ni", -10.61, 0.72, -13.06], ["Ni", -7.92, -4.11, -4.64], ["Ni", -16.0, 2.42, 1.66], ["Ni", -7.79, 0.65, -12.32], ["Ni", -10.45, -2.3, -7.48], ["Ni", -7.93, -0.85, -10.24], ["Ni", -15.81, 5.79, -3.87], ["Ni", -7.83, -2.42, -6.72], ["Sn", -14.23, 9.09, -7.99], ["Sn", -14.75, 4.17, -10.76], ["Sn", -11.58, 5.81, -0.53], ["Sn", -11.49, 12.54, -6.23], ["Sn", -12.17, 7.51, -3.37], ["Sn", -6.3, 9.08, -6.23], ["Sn", -6.93, 4.18, -3.4], ["Sn", -17.46, 0.85, -3.42], ["Sn", -17.4, 4.12, -9.04], ["Sn", -11.6, -4.15, -6.27], ["Sn", -1.67, 0.82, -3.37], ["Sn", -8.91, 2.5, -13.57]]}, "notes_on_the_results": {"doubts": ["In r²SCAN, PBEsol and LDA a higher range of η moves the value by over 20%."]}, "run_times": ["relaxations with the learned potential PET-MAD, and not DFT, 4 runs (192 atoms): 35 to 1,178 s each on 4 vCPUs (AMD EPYC).", "PBEsol test for moments, in VASP, 4 runs (192 atoms): 892 to 2,947 s each on 32 vCPUs (AMD EPYC).", "PBEsol relaxation, in VASP, 4 runs (192 atoms): 1,299 to 4,306 s each on 32 vCPUs (AMD EPYC).", "r²SCAN single point with optical matrix elements, in VASP, 6 runs (192 atoms): 1,381 to 2,224 s each on 32 vCPUs (AMD EPYC, Intel Xeon).", "PBEsol single point with optical matrix elements, in VASP, 6 runs (192 atoms): 1,241 to 1,924 s each on 32 vCPUs (AMD EPYC, Intel Xeon).", "LDA single point with optical matrix elements, in VASP, 6 runs (192 atoms): 884 to 3,638 s each on 32 vCPUs (AMD EPYC, Intel Xeon)."]}